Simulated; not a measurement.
{"formula": "Ba4NiPd", "space_group": "C2/c", "property": "magnetic ground state among collinear orders", "method": {"name": "r²SCAN+rVV10", "program": "dft", "known_error": "On metals of V to Ni other than oxides and halides in our tests, it told rightly whether a magnet has a net moment or is an antiferromagnet in 82 of 96, made strong magnets' net moments 14% too large on average, and gave moments to 13 of 22 that have no magnetic order. Its competing phases and elements may have used any of our builds. Put on one zero, their energies agreed within 0.13 meV per atom in nine of ten, but about one magnetic run in fifty ended in another state."}, "notes": ["The moments are spins alone, and a site's is that within a sphere whose radius is about 0.4 of its atom's shortest bond."], "caution": "Some of these results are doubtful; see the notes after them.", "structure": {"cell": {"a": 9.109, "b": 17.846, "c": 7.741, "beta": 125.95}, "sites": [["Ba", "8f", 0.2439, 0.1834, 0.2498], ["Ba", "8f", 0.2448, 0.0527, 0.7436], ["Ni", "4e", 0, 0.0734, 0.25], ["Pd", "4e", 0, 0.5715, 0.25]], "relaxed_in": "r²SCAN+rVV10", "starting_structure": "a calculated one from the Alexandria database"}, "values": {"magnetic_order": "ferromagnetic", "kind_of_order_is_decided_in_this_method": false, "net_moment_μB_per_formula_unit": 0.37, "magnetisation_T": 0.017, "site_moments_μB": {"Ni": 0.07}, "spin_polarisation_at_fermi_level_percent": -3, "list_of_orders": [{"order": "parallel spins", "energy_meV_per_magnetic_atom": -22}, {"order": "no moments", "energy_meV_per_magnetic_atom": 0}]}, "ground_state": {"method": "r²SCAN+rVV10", "program": "dft", "energy_above_hull_meV_per_atom": 90}, "notes_on_the_results": {"notes": ["By their coarse meshes of k-points, the list's energies can be several meV off.", "The polarisation is averaged over about 0.1 eV, and is negative since it favours the minority spin.", "The magnetic order is undecided, since no order with opposed spins was tried. The values are for parallel spins. DFT often gives a metal weak moments that the real one lacks, so this one's may not be real.", "This is the lowest state found from two collinear starts. The list's distances and energies, per Ni, are from rougher runs with fewer k-points, on the structure relaxed from parallel spins. With the two compared states relaxed and with the full k-points, the best other state lies 19.3 meV per Ni higher. Most of the moment lies outside the spheres of the atoms that count as magnetic, so these energies aren't couplings between those atoms' spins."]}}